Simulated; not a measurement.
{"formula": "Sc3PdCu2Al3", "space_group": "P-62m", "property": "orbital make-up of the electronic states", "method": {"name": "r²SCAN, with Löwdin's projections of the states", "program": "our DFT code", "known_error": "In our tests on 61 crystals, our DFT code and VASP agreed within 0.05 eV on a centre and 1 point on a share nine times in ten, but another choice of orbitals often changes a share by 10 to 60% of itself, and typically moves a centre by 0.1 eV, or by 0.3 for an early metal's d and 0.7 for a metal's p."}, "notes": ["Our DFT code projects the states on free atoms' orbitals, made orthogonal by Löwdin's method, and our own script averages over energy, so counts and shares are approximate.", "A shell's centre is the mean energy of the middle 80% of its filled states, over all its element's atoms, and its marks are the means around their 10% and 90% points. Its count includes its share of the bonds, so a formally empty shell has one too.", "Energies are from the Fermi level, and states are counted down to −12 eV, or −17 for Sc 3d and Al 3p. A shell may have gaps between its marks, so its centre is a mean and needn't be a level. Weight in a distant band can pull a mark far out, and the centre too.", "Densities of states are of both spins, and are converged to about 5%, except beside narrow peaks and in dips. Those at the Fermi level are averaged over about 0.1 eV, so beside a steep edge they take in its tail.", "The rest of the states lies in shells that aren't named, such as most elements' outer s, or in no orbital, as between the atoms. Most metals' empty p shells aren't projected on, so their neighbours' counts and shares take in part of that weight.", "The d shell of Sc is wide enough to take in part of the neighbours' states, so its weight in the filled states and at the Fermi level can be too high."], "structure": {"cell": {"a": 7.013, "c": 3.579}, "sites": [["Sc", "3f", 0.4116, 0, 0], ["Pd", "1a", 0, 0, 0], ["Cu", "2d", "1/3", "2/3", 0.5], ["Al", "3g", 0.7403, 0, 0.5]], "relaxed_in": "r²SCAN", "starting_structure": "a calculated one from the Open Quantum Materials Database"}, "values": {"filled_shells": {"Sc 3d": {"electrons_per_atom": 1.9, "centre_eV": -1.82, "lower_mark_eV": -4.8, "upper_mark_eV": -0.2}, "Pd 4d": {"electrons_per_atom": 9.3, "centre_eV": -4.1, "lower_mark_eV": -5.4, "upper_mark_eV": -2.6}, "Cu 3d": {"electrons_per_atom": 9.7, "centre_eV": -3.49, "lower_mark_eV": -3.9, "upper_mark_eV": -3.0}, "Al 3p": {"electrons_per_atom": 2.5, "centre_eV": -2.63, "lower_mark_eV": -5.8, "upper_mark_eV": -0.4}}, "states_at_the_fermi_level_per_eV_per_atom": 0.5, "mean_states_per_eV_per_atom_in_ranges_from_the_fermi_level": {"−1.5 to 0 eV": 0.59, "−0.3 to 0 eV": 0.61, "0 to 0.3 eV": 0.43, "0 to 1.5 eV": 0.58}, "shares_at_the_fermi_level_percent": {"Sc 3d": 50, "Al 3p": 26, "Cu 3d": 4, "Pd 4d": 3, "the rest": 17}, "states_at_the_fermi_level_per_eV_per_atom_of_its_element": {"Sc 3d": 0.76, "Pd 4d": 0.13, "Cu 3d": 0.095, "Al 3p": 0.39}}, "ground_state": {"method": "r²SCAN", "program": "our DFT code", "energy_above_hull_meV_per_atom": 15, "magnetic_order": "none"}, "notes_on_the_results": {"notes": ["Within 1.5 eV of the Fermi level the density of states, per eV and atom and averaged over about 0.1 eV, is highest (1.09) at +1.40 eV. Within 1.5 eV of the Fermi level it is lowest (0.38) at +0.85 eV."]}, "run_times": {"this_property": ["Our DFT code, r²SCAN single point with density of states (9 atoms, 360 k-points, 2,178-point k-mesh for the density of states): 19 s on 16 vCPUs (AMD EPYC)."]}}